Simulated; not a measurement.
{"formula": "MoRhSi", "space_group": "Pnma", "property": "magnetic ground state among collinear orders", "method": {"name": "r²SCAN", "program": "dft", "known_error": "On metals with no moment on V to Ni or in an f shell in our tests, it told rightly whether a magnet has a net moment or is an antiferromagnet in 4 of 7, gave moments to 7 of 18 that have no magnetic order, and made weak magnets' moments several times too large. Its competing phases and elements may have used any of our builds. Put on one zero, their energies agreed within 0.13 meV per atom in nine of ten, but about one magnetic run in fifty ended in another state."}, "notes": ["The moments are spins alone, and a site's is that within a sphere whose radius is about 0.4 of its atom's shortest bond.", "r²SCAN can give a metal moments that are too large, or that the real one lacks, and can choose the wrong order."], "caution": "Some of these results are doubtful; see the notes after them.", "values": {"magnetic_order": "antiferromagnetic", "kind_of_order_is_decided_in_this_method": false, "net_moment_μB_per_formula_unit": 0.0, "site_moments_μB": {"Mo": [0.55, -0.55]}, "list_of_orders": [{"order": "spins opposed in none of the Mo–Mo pairs at 3.13 Å and half at 3.27 Å", "energy_meV_per_magnetic_atom": -8.2}, {"order": "spins opposed in none of the Mo–Mo pairs at 3.13 Å and all at 3.27 Å", "energy_meV_per_magnetic_atom": -7.4}, {"order": "the ground state's order (spins opposed in all of the Mo–Mo pairs at 3.13 Å and all at 3.27 Å)", "energy_meV_per_magnetic_atom": -5.6}, {"order": "spins opposed in half of the Mo–Mo pairs at 3.13 Å and half at 3.27 Å", "energy_meV_per_magnetic_atom": -3.8}, {"order": "parallel spins", "energy_meV_per_magnetic_atom": 0}]}, "structure": {"cell": {"a": 6.207, "b": 3.792, "c": 7.109}, "sites": [["Mo", "4c", 0.0276, 0.25, 0.1687], ["Rh", "4c", 0.1459, 0.25, 0.5614], ["Si", "4c", 0.2645, 0.25, 0.8752]], "relaxed_in": "r²SCAN", "starting_structure": "a calculated one from the Alexandria database"}, "ground_state": {"method": "r²SCAN", "program": "dft", "energy_above_hull_meV_per_atom": 43}, "notes_on_the_results": {"notes": ["By their coarse meshes of k-points, the list's energies can be several meV off.", "The magnetic order is undecided, since the lowest states are too close to rank with confidence. One of them has a net moment of 0.3 μB per formula unit, and the values are for another. Spins are opposed in all of the Mo–Mo pairs at 3.08 Å and in all at 3.31 Å. The spins form alternating (110) layers, 1.6 Å apart.", "This is the lowest state found from 14 collinear starts. The list's distances and energies, per Mo, are from rougher runs with fewer k-points, on the structure relaxed from parallel spins. With the two compared states relaxed and with the full k-points, this state lies 8.8 meV per Mo below parallel spins. The order that is lowest in the list ends 0.6 meV per Mo above this one. The list leaves out further states, from +3.9 up."]}}